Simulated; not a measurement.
{"formula": "BiAmO2Cl2", "space_group": "P4mm", "property": "magnetic ordering temperature, exchange couplings and magnons", "method": {"name": "r²SCAN fit to collinear orders' energies, with a classical Monte Carlo", "program": "The DFT code and UppASD 6.0.2", "known_error": "Our tests had too few crystals with such spins to give its error."}, "notes": ["These values belong to the calculated collinear order, which may well not be the real one, and another order would have others.", "The couplings are from the energies of collinear orders, with the relaxed crystal held. 14 runs were made, in cells of up to 24 atoms. The k-meshes have 48 to 100 points.", "The Curie–Weiss temperature is much rougher than an ordering temperature, and can have the wrong sign where couplings compete.", "With the same couplings, quantum spins S would have mean-field and Curie–Weiss temperatures (S + 1)/S times as large as these classical ones.", "The remaining notes are on the crystal's structure and ground state.", "Nearly all the compounds of Am from which the hull is built are copies of like elements' compounds, so a missing competing phase is likelier than usual.", "A partly filled 5f shell has several states in r²SCAN, and a calculation can end in one that is up to 0.1 eV per atom above the lowest, with another gap and another ranking of the magnetic orders. In our tests against measurement, r²SCAN bound trivalent americium too weakly, by about 0.8 eV for each Am atom, and tetravalent by 0.4. So it can make americium divalent where it really isn't.", "The ground state's moments on americium are the spins alone, without the orbital moments that spin–orbit coupling brings. In trivalent americium, the usual kind, the orbital moment cancels the spin, so americium may really have no moment.", "r²SCAN puts the filled 5f levels of americium too high and the empty ones too low, so the real gap may be much wider than r²SCAN's, as it was by 1.5 to 2 eV in our tests of three dioxides.", "With spin–orbit coupling a gap in r²SCAN is usually too narrow, so it needn't be nearer the real one than the gap without.", "r²SCAN can choose the wrong magnetic order, or give one to a crystal that really has none."], "caution": "Some of these results are doubtful; see the notes after them.", "values": {"curie_temperature_K": null}, "structure": {"cell": {"a": 3.937, "c": 7.157}, "sites": [["Bi", "1a", 0, 0, 0], ["Am", "1b", 0.5, 0.5, 0.3479], ["O", "2c", 0.5, 0, 0.1644], ["Cl", "1a", 0, 0, 0.5098], ["Cl", "1b", 0.5, 0.5, 0.7858]], "relaxed_in": "r²SCAN", "starting_structure": "a guess, made by putting other elements into another crystal's structure, with its cell estimated from like compounds, by learned potentials and a fit to DFT's volumes"}, "ground_state": {"method": "r²SCAN", "program": "dft", "energy_above_hull_meV_per_atom": 0, "magnetic_order": "ferromagnetic", "kind_of_order_is_decided_in_this_method": false}, "notes_on_the_results": {"notes": ["Because of the f moments of Am, none of the figures below is given as a value.", "They are fitted to E = −Σ J e·e over pairs of unit vectors, so a positive J favours parallel spins. There are 4 couplings, out to 7.9 Å, which take in those of longer bonds. Of the couplings, 1 is too small to tell from none, and taken as none. The fit misses the energies by 0.05 meV per spin, where those energies span 150 meV per spin. The spins are Am 6.0 μB, by the orders' net moments. Spin–orbit coupling is left out, and the functional describes the f moments of Am badly, so what follows may be far from the truth.", "The chief couplings in meV, each with the first atom's number of such neighbours: Am–Am +38.5 (4 at 3.94 Å), −17.8 (4 at 5.57 Å), −9.1 (4 at 7.87 Å).", "All of one atom's couplings add up to: Am +46.3 meV.", "Cooled in UppASD, the model ends in a spiral or canted state, 16 meV per spin below this order. That gain is 40.1% of the cooled state's energy. In that state the Am–Am pairs at 3.94 Å that are parallel in this order have a mean cosine of +0.54, and the Am–Am pairs at 5.57 Å that are parallel in this order have a mean cosine of +0.28.", "In a classical Monte Carlo (UppASD) the cooled state orders at 49 K, against 299 K in mean field. That state isn't the collinear order that was calculated. In two directions or three the order has next to no stiffness against a slow twist, since its couplings are weak there, or cancel. The Monte Carlo's figure then rests on what little holds the order together, and on the shape of the sample that was simulated, so it isn't given as a value. Whether and where the real crystal orders would also depend on quantum fluctuations and on the anisotropy, which is left out. The Curie–Weiss temperature is +179 K for these classical spins.", "The remaining notes are on the crystal's structure and ground state.", "The magnetic order is undecided, since the lowest states are too close to rank with confidence."]}, "run_times": {"this_property": ["r²SCAN single point, 10 runs (12 atoms, spin-polarised): from 46 s (90 k-points) to 95 s (96 k-points) on 4 vCPUs (Intel Xeon), summing to 11 min.", "r²SCAN single point, 4 runs (24 atoms, spin-polarised): from 52 s (48 k-points) to 80 s (54 k-points) on 16 vCPUs (Intel Xeon), summing to 4.5 min.", "UppASD, classical Heisenberg Monte Carlo temperature scan with the model's ground state (1 spin and 6 couplings per cell, supercells of some thousands of spins): 67 s on 16 vCPUs (AMD EPYC).", "Together these used 2.2 vCPU-hours."]}}